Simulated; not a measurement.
{"formula": "MnSn2SbO8", "space_group": "Cmmm", "property": "Mössbauer parameters", "of": {"nucleus": "119Sn"}, "method": {"name": "r²SCAN", "program": "dft", "known_error": "In our tests its isomer shifts missed 27 measured ones by 0.12 mm/s on average, and its splittings were typically a quarter off, and too large for tin(II)."}, "notes": ["The parameters are for atoms at rest. Velocities are for the γ ray of 23.87 keV. They are calculated without the U, on the structure and in the magnetic order that r²SCAN+U gave. The splitting has the sign of eQVzz, for the excited level's tabulated quadrupole moment Q of −132 mb (Stone, IAEA, INDC(NDS)-0833, 2021).", "The hyperfine field rests on the calculated magnetic order, leaves out its orbital and dipolar parts, and isn't given as a value. At Sb in Pd₂MnSb it was 15% too large (Phys. Rev. C 13, OSTI 7362589).", "The isomer shift is against CaSnO₃ or SnO₂, from the density at the nucleus by a straight line that is fitted to the measured shifts of 27 sites. How well it ranks similar crystals hasn't been tested.", "Spin–orbit coupling is left out, which can move the gradients at and beside Sn and Sb. In our tests it moved some heavy elements' by next to nothing, and Bi's in Bi₂Se₃ by over half.", "The gradients are those of the magnetic state, whose order, uneven filling of the orbitals or slight distortion can give a site a gradient or an asymmetry that the structure's symmetry forbids.", "The remaining notes are on the crystal's structure and ground state.", "In our tests on oxides, the gap in r²SCAN with a U missed measured ones by 0.5 eV on average, and was about as often too wide as too narrow.", "r²SCAN+U can choose the wrong magnetic order, or give one to a crystal that really has none."], "caution": "The crystal's structure or ground state is in some doubt; see the notes after the results.", "values": {"sites": {"Sn": {"isomer_shift_mm_per_s": 0.05, "quadrupole_splitting_mm_per_s": -0.51, "Vzz_1e21_V_per_m2": 6.17, "asymmetry": 0.14, "Vzz_axis": "along a", "contact_hyperfine_field_T": null}}}, "structure": {"cell": {"a": 6.518, "b": 6.628, "c": 6.387}, "sites": [["Mn", "2a", 0, 0, 0], ["Sn", "4l", 0, 0.5, 0.2464], ["Sb", "2d", 0, 0, 0.5], ["O", "4g", 0.2959, 0, 0], ["O", "4h", 0.3023, 0, 0.5], ["O", "8n", 0, 0.1915, 0.2607]], "relaxed_in": "r²SCAN+U (U = 1.7 eV on Mn)", "starting_structure": "a calculated one from the Alexandria database"}, "ground_state": {"method": "r²SCAN+U", "program": "dft", "energy_above_hull_meV_per_atom": 18, "magnetic_order": "antiferromagnetic"}, "notes_on_the_results": {"notes": ["At Sn the calculation gives a contact hyperfine field of zero.", "By Löwdin's projections, Sn's valence shell holds 0.81 s and 1.44 p electrons, of which the p orbital along the axis of Vzz holds 0.47 electrons, and the two across it 0.49 each on average. These counts move charge from anions to cations, so they compare only between sites with like neighbours, and to about 0.03 electron. In our tests an imbalance of under 0.2 electron followed the gradient poorly. In a few test crystals an s electron was worth about +3.6 mm/s of shift, and a p electron −0.4.", "The remaining notes are on the crystal's structure and ground state.", "The electrons with a U may settle in several states, and this is the lowest that a search found in this cell."]}, "run_times": {"this_property": ["r²SCAN single point (24 atoms, 32 k-points, spin-polarised): 50 s on 4 vCPUs (AMD EPYC).", "r²SCAN single point, 2 runs (24 atoms, 128 k-points, spin-polarised): 34 to 43 s each on 16 vCPUs (AMD EPYC).", "r²SCAN single point with electric field gradients (24 atoms, 128 k-points, spin-polarised): 29 s on 16 vCPUs (AMD EPYC).", "Together these used 32 vCPU-minutes."]}}